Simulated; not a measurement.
{"formula": "RhAs3", "space_group": "Im-3", "property": "surface energy and work function", "of": {"face": "(2 1 1)", "terminations": ["As, with 2 Rh at 0.20 Å beneath it as cut", "As, with As at 0.16 Å and As at 0.70 Å beneath it as cut"]}, "method": {"name": "r²SCAN on a slab", "program": "dft", "known_error": "In our r²SCAN tests, work functions were 0.2 eV too low on average and up to 0.7 (37 faces of 16 crystals), and five elements' mean surface energies within 21% of measurement; compounds' are untested."}, "notes": ["The surface stress is rough: in our test on one face of a metal, it went from 0.8 to 1.9 N/m with the mesh and the thickness.", "The slab's two sides differ, so its energy and stress are their means, and any pair of numbers is in the order of the terminations.", "The slab is bare and stoichiometric. A learned potential (PET-OMat) chose its cut and starting positions, from which r²SCAN relaxed it, with its middle held. A reconstruction may have been missed, and no other thickness was tried."], "caution": "The crystal's structure or ground state is in some doubt; see the notes after the results.", "values": {"mean_surface_energy_J_per_m2": 1.37, "work_function_eV": [4.65, 4.98], "mean_tensile_surface_stress_averaged_over_directions_N_per_m": 0.7, "outer_atoms_move_out_from_slab_middle_A": [{"As": -0.08}, {"As": -0.3}]}, "structure": {"cell": {"a": 8.499}, "sites": [["Rh", "8c", 0.25, 0.25, 0.25], ["As", "24g", 0, 0.1457, 0.3485]], "relaxed_in": "r²SCAN", "starting_structure": "a measured one from the Crystallography Open Database", "slab": {"atoms": 48, "thickness_A": 10.4, "surface_cell": {"a": 7.36, "b": 12.02, "gamma": 90.0}}}, "ground_state": {"method": "r²SCAN", "program": "dft", "energy_above_hull_meV_per_atom": 0, "magnetic_order": "none"}, "notes_on_the_results": {"notes": ["Relaxing forms new As–As bonds of 2.69 Å in place of severed ones.", "The cut breaks 9.0 Rh–As (2.45 Å) and 4.5 As–As (2.48 to 2.58 Å) bonds per nm², for the two new faces together.", "Another cut of this face gives 1.36 J/m², as the mean of its two sides.", "Another cut of this face gives 1.38 J/m².", "The remaining notes are on the crystal's structure and ground state.", "The ground state's bands, in r²SCAN, touch or overlap only slightly, and that functional can close a real gap."]}, "run_times": {"this_property": ["The learned potential PET-OMat, first guess at the structure, which DFT may not use (16 atoms): 13 s on 4 vCPUs (Intel Xeon).", "The learned potential PET-OMat, screening and relaxations of candidate slabs, 3 runs (at most 112 atoms): from 77 s (1 face) to 3.4 min (7 faces) on 16 vCPUs (AMD EPYC), summing to 6.0 min.", "r²SCAN relaxation in a fixed cell, 7 runs (cell with vacuum): from 52 s (32 atoms, 25 k-points, 6 steps) to 4.5 min (96 atoms, 9 k-points, 7 steps) on 16 vCPUs (AMD EPYC), summing to 16 min.", "r²SCAN single point, 12 runs: from 58 s (32 atoms, 64 k-points, cell with vacuum) to 3.0 min (64 atoms, 32 k-points, cell with vacuum) on 16 vCPUs (AMD EPYC), summing to 22 min.", "Together these used 12 vCPU-hours.", "These runs were for 7 cuts of its faces together."]}}